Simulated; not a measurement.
{"formula": "Ag6TiF12", "space_group": "R-3", "property": "phonon spectrum", "method": {"name": "harmonic phonons by finite displacements in r²SCAN", "program": "The DFT code for the forces and phonopy 4.13 for the interpolation, with our own scripts for the force constants and sums", "known_error": "In our tests on crystals that r²SCAN makes magnetic metals, the highest optical frequency at Γ, without any longitudinal shift, was typically 4% from the measured one and at worst 19% (12 crystals), but it gave a stable ferromagnet (hcp Co) a large imaginary mode in two programs."}, "notes": ["The force constants are from frozen waves at 4 distinct wavevectors, on a superlattice that is at least 13 Å across. The softest waves were calculated again with more k-points.", "The electrons are smeared by 0.15 eV, which weakens any anomaly that comes from the Fermi surface.", "The sums over the modes are given whether or not the crystal survives to each temperature, and leave out anharmonicity, thermal expansion, the electrons' part and the spins' part.", "The k-points can move a metal's low modes far: in our tests a denser mesh raised one by half in one metal, and made a large imaginary one real in another.", "The spectrum is that of this magnetic state, and weak moments that the real metal lacks could hide an instability.", "An instability that the Fermi surface causes between the calculated wavevectors could be missed, as could a weak one to a uniform strain.", "The Debye temperature is that of a Debye spectrum with the same mean frequency, and can lie far from the usual one, which rests on the sound waves.", "Wavevectors q are in the reciprocal axes of the conventional cell. After ≡ comes the shortest equivalent one.", "The remaining notes are on the crystal's structure and ground state.", "Without a U, r²SCAN can turn an insulating oxide or halide with moments into a metal.", "r²SCAN can give a metal moments that are too large, or that the real one lacks, and can choose the wrong order."], "caution": "Some of these results are doubtful; see the notes after them.", "structure": {"cell": {"a": 10.072, "c": 9.614}, "sites": [["Ag", "18f", 0.0414, 0.2464, 0.65], ["Ti", "3a", 0, 0, 0], ["F", "18f", 0.021, 0.234, 0.3993], ["F", "18f", 0.0558, 0.1742, 0.8899]], "relaxed_in": "r²SCAN", "starting_structure": "a calculated one from the Alexandria database"}, "values": {"has_imaginary_modes": false, "highest_frequency_cm-1": 589, "optical_frequencies_at_gamma_cm-1": [46, 50, 50, 52, 53, 53, 61, 64, 64, 71, 71, 74, 78, 78, 103, 107, 109, 109, 116, 116, 124, 129, 129, 137, 147, 156, 156, 158, 158, 164, 189, 211, 211, 214, 214, 242, 251, 260, 261, 261, 270, 280, 280, 300, 300, 338, 338, 378, 456, 456, 503, 515, 515, 589], "frequencies_at_zone_boundary_cm-1": {"q = (1/2, 0, 1/2)": [24, 31, 37, 41, 44, 46, 52, 53, 60, 60, 63, 67, 72, 73, 74, 77, 86, 93, 97, 105, 112, 113, 120, 122, 134, 145, 145, 149, 150, 153, 156, 163, 168, 189, 189, 205, 211, 220, 238, 256, 260, 261, 262, 268, 280, 282, 292, 304, 348, 356, 366, 444, 456, 506, 515, 532, 588], "q = (0, 1/2, 1)": [26, 34, 39, 41, 43, 49, 50, 53, 57, 60, 69, 71, 72, 76, 78, 80, 84, 96, 100, 102, 108, 117, 118, 126, 128, 139, 142, 143, 155, 158, 163, 166, 166, 185, 191, 198, 212, 223, 226, 258, 260, 261, 266, 268, 282, 283, 298, 304, 346, 361, 365, 438, 450, 510, 532, 532, 586], "q = (0, 0, 3/2) ≡ (0, 1, 1/2)": [29, 34, 37, 37, 46, 46, 55, 55, 57, 63, 63, 64, 67, 77, 77, 85, 93, 93, 95, 95, 100, 121, 127, 127, 138, 138, 145, 146, 153, 153, 162, 162, 169, 186, 186, 200, 216, 216, 218, 259, 260, 260, 267, 275, 283, 283, 311, 311, 342, 342, 378, 438, 438, 530, 532, 532, 585]}, "dispersion_cm-1": {"(ζ, 0, 0)": {"ζ = 0": [0, 0, 0, 46, 50, 50, 52, 53, 53, 61, 64, 64, 71, 71, 74, 79, 79, 103, 107, 109, 109, 116, 116, 124, 129, 129, 137, 147, 156, 156, 158, 158, 164, 189, 211, 211, 214, 214, 242, 251, 260, 261, 261, 270, 280, 280, 300, 300, 338, 338, 378, 456, 456, 503, 515, 515, 589], "ζ = 3/4*": [29, 31, 33, 37, 47, 48, 52, 54, 61, 62, 68, 71, 71, 75, 79, 82, 88, 96, 99, 99, 107, 117, 121, 124, 130, 139, 141, 146, 156, 157, 163, 165, 166, 186, 192, 194, 212, 217, 228, 258, 260, 261, 265, 272, 282, 282, 301, 306, 345, 348, 374, 441, 447, 518, 524, 532, 586], "ζ = 3/2": [26, 34, 39, 41, 43, 49, 50, 53, 57, 60, 69, 71, 72, 76, 78, 80, 84, 96, 100, 102, 108, 117, 118, 126, 128, 139, 142, 143, 155, 158, 163, 166, 166, 185, 191, 198, 212, 223, 226, 258, 260, 261, 266, 268, 282, 283, 298, 304, 346, 361, 365, 438, 450, 510, 532, 532, 586]}, "(ζ, ζ, 0)": {"ζ = 0": [0, 0, 0, 46, 50, 50, 52, 53, 53, 61, 64, 64, 71, 71, 74, 79, 79, 103, 107, 109, 109, 116, 116, 124, 129, 129, 137, 147, 156, 156, 158, 158, 164, 189, 211, 211, 214, 214, 242, 251, 260, 261, 261, 270, 280, 280, 300, 300, 338, 338, 378, 456, 456, 503, 515, 515, 589], "ζ = 1/3*": [24, 26, 38, 39, 44, 48, 50, 55, 59, 64, 66, 70, 71, 74, 76, 78, 86, 94, 98, 110, 112, 116, 120, 123, 125, 135, 140, 143, 157, 162, 164, 165, 166, 186, 193, 200, 214, 218, 233, 257, 260, 261, 262, 269, 281, 283, 296, 301, 353, 356, 364, 442, 452, 510, 527, 528, 587], "ζ = 1/2": [26, 34, 39, 41, 43, 49, 50, 53, 57, 60, 69, 71, 72, 76, 78, 80, 84, 96, 100, 102, 108, 117, 118, 126, 128, 139, 142, 143, 155, 158, 163, 166, 166, 185, 191, 198, 212, 223, 226, 258, 260, 261, 266, 268, 282, 283, 298, 304, 346, 361, 365, 438, 450, 510, 532, 532, 586]}, "(0, 0, ζ)": {"ζ = 0": [0, 0, 0, 46, 50, 50, 52, 53, 53, 61, 64, 64, 71, 71, 74, 79, 79, 103, 107, 109, 109, 116, 116, 124, 129, 129, 137, 147, 156, 156, 158, 158, 164, 189, 211, 211, 214, 214, 242, 251, 260, 261, 261, 270, 280, 280, 300, 300, 338, 338, 378, 456, 456, 503, 515, 515, 589], "ζ = 3/4*": [26, 26, 39, 45, 46, 46, 53, 53, 56, 65, 65, 66, 74, 74, 84, 87, 87, 92, 103, 103, 107, 113, 119, 119, 139, 139, 144, 147, 152, 152, 160, 160, 170, 189, 193, 193, 216, 216, 226, 258, 261, 261, 267, 272, 281, 281, 304, 304, 341, 341, 378, 446, 446, 515, 524, 524, 587], "ζ = 3/2": [29, 34, 37, 37, 46, 46, 55, 55, 57, 63, 63, 64, 67, 77, 77, 85, 93, 93, 95, 95, 100, 121, 127, 127, 138, 138, 145, 146, 153, 153, 162, 162, 169, 186, 186, 200, 216, 216, 218, 259, 260, 260, 267, 275, 283, 283, 311, 311, 342, 342, 378, 438, 438, 530, 532, 532, 585]}}, "density_of_states": {"bin_width_cm-1": 40, "percent_of_modes": [6, 21, 13, 14, 9, 6, 9, 7, 4, 2, 0, 3, 2, 3, 2]}, "mean_frequency_cm-1": 192, "mean_frequency_by_element_cm-1": {"Ag": 99, "Ti": 338, "F": 226}, "debye_temperature_of_the_mean_frequency_K": 368, "widest_gap_cm-1": 60, "branch_groups": [{"branches": 33, "range_cm-1": [0, 170], "kinetic_energy_percent": {"Ag": 49, "F": 48}}, {"branches": 6, "range_cm-1": [185, 242], "kinetic_energy_percent": {"F": 93}}, {"branches": 7, "range_cm-1": [251, 283], "kinetic_energy_percent": {"F": 83, "Ti": 12}}, {"branches": 2, "range_cm-1": [292, 311], "kinetic_energy_percent": {"F": 79, "Ag": 20}}, {"branches": 3, "range_cm-1": [338, 378], "kinetic_energy_percent": {"F": 83, "Ag": 17}}, {"branches": 2, "range_cm-1": [438, 457], "kinetic_energy_percent": {"F": 99}}, {"branches": 3, "range_cm-1": [503, 532], "kinetic_energy_percent": {"F": 54, "Ti": 46}}, {"branches": 1, "range_cm-1": [585, 589], "kinetic_energy_percent": {"F": 100}}], "zero_point_energy_meV_per_atom": 35.6, "vibrational_free_energy_meV_per_atom": {"50 K": 35, "100 K": 29, "200 K": 8, "298 K": -24, "600 K": -163, "1000 K": -406}, "vibrational_entropy_J_per_K_mol_atoms": {"50 K": 6.0, "100 K": 14.2, "200 K": 26.7, "298 K": 35.3, "600 K": 51.9, "1000 K": 64.4}, "isochoric_heat_capacity_J_per_K_mol_atoms": {"50 K": 8.7, "100 K": 15.1, "200 K": 20.6, "298 K": 22.6, "600 K": 24.3, "1000 K": 24.7}, "isochoric_specific_heat_at_298_K_J_per_g_K": 0.466, "mean_on_site_force_constant_N_per_m": {"Ag": 96, "Ti": 418, "F": 78}, "rms_displacement_along_one_axis_at_298_K_Å": null, "rms_displacement_along_one_axis_at_0_K_Å": null, "rms_displacement_by_axis_at_298_K_Å": null}, "ground_state": {"method": "r²SCAN", "program": "dft", "energy_above_hull_meV_per_atom": 7, "magnetic_order": "ferromagnetic"}, "notes_on_the_results": {"notes": ["The zone's boundary is listed only where a wave doubles the cell. The softest mode there has 74% of its kinetic energy on Ag and 23% on F, and moves the atoms mostly perpendicular to c. F moves furthest.", "Every element moves unusually far, at least in one direction, so the interpolation may have made a sound branch too soft. So the displacements are unsettled and may be far off, and the sums at 50 to 200 K are less sure than the rest.", "It's calculated as a metal, without LO–TO splitting, so if the real crystal has a gap, the top of each band of modes may be too low.", "The forces are those of its calculated ferromagnetic order at 0 K.", "The dispersion's lines are in the reciprocal axes of the conventional cell, and run from Γ up to the wave that doubles the primitive cell. A point with * is interpolated, which is least sure for the lowest branches, and can make a real mode imaginary. Here the interpolation may well make the lowest modes too soft.", "The remaining notes are on the crystal's structure and ground state.", "The ground state's Fermi level lies about 0.3 eV below a gap of about 1.8 eV, with 2 holes between them for every 19 atoms."]}, "run_times": {"this_property": ["r²SCAN single point, 134 runs (spin-polarised): from 20 s (19 atoms, 160 k-points) to 7.2 min (38 atoms, 216 k-points) on 16 vCPUs, summing to 5.8 h.", "phonopy, phonon spectrum and thermal properties from given force constants (19 atoms): 2 s on 4 vCPUs (Intel Xeon).", "phonopy, phonon density of states from given force constants (19 atoms): 1 s on 4 vCPUs (Intel Xeon).", "phonopy, phonon dispersion from given force constants (19 atoms): 1 s on 4 vCPUs (Intel Xeon).", "Together these used 93 vCPU-hours."]}}